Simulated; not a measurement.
{"formula": "RuSi4P4", "space_group": "P1", "property": "point defect", "of": {"defect": "O on P's site", "site": ["P", "1a", 0.7677, 0.6447, 0.5643]}, "method": {"name": "HSE06 supercell at one k-point, with the atoms held where r²SCAN left them after a search in PBEsol, and corrected for its size", "program": "VASP 6.6.1, with our DFT code for the band gap and the permittivities, and pydefect 0.10.1 for the correction", "known_error": "Twenty donors' levels were 0.13 eV from measured ones on average, but the eight deeper than 0.1 eV were 0.3 off and the worst 1.2."}, "notes": ["Only the nearest neighbours are listed, so longer bonds may be left out.", "The remaining notes are on the crystal's structure and ground state.", "The gap in r²SCAN is typically 20 to 30% too narrow, by our tests."], "caution": "Some of these results are doubtful; see the notes after them.", "values": {"host_band_gap_eV": 2.24, "stable_charges": [1, -1, -2], "further_charges_may_be_stable": true, "transition_levels": [{"charges": "+1/-1", "above_valence_band_eV": 1.44, "below_conduction_band_eV": 0.8}, {"charges": "-1/-2", "above_valence_band_eV": 2.22, "below_conduction_band_eV": 0.02}]}, "structure": {"cell": {"a": 4.952, "b": 5.652, "c": 6.181, "alpha": 85.5, "beta": 68.24, "gamma": 70.65}, "sites": [["Ru", "1a", 0, 0, 0], ["Si", "1a", 0.2375, 0.3455, 0.4333], ["Si", "1a", 0.3599, 0.5967, 0.8812], ["Si", "1a", 0.6713, 0.777, 0.2267], ["Si", "1a", 0.845, 0.974, 0.6902], ["P", "1a", 0.1609, 0.0181, 0.3199], ["P", "1a", 0.3425, 0.2297, 0.7592], ["P", "1a", 0.6209, 0.4132, 0.1237], ["P", "1a", 0.7677, 0.6447, 0.5643]], "relaxed_in": "r²SCAN", "starting_structure": "a calculated one from the Materials Project"}, "ground_state": {"method": "r²SCAN", "program": "our DFT code", "energy_above_hull_meV_per_atom": 0, "magnetic_order": "none"}, "notes_on_the_results": {"notes": ["Charges from +1 to −3 were calculated, in a supercell of 54 atoms whose images lie 9.6 Å apart. There, at one mean-value k-point, away from Γ, VASP relaxed 21 defect structures with PBEsol, and then, with r²SCAN, the best at each charge that the defect held. A relaxation stops, often at its first step in the second functional, once it is predicted to gain under 4 meV more in the first or 8 meV in the second, and that gain is counted. One that runs out of steps may have up to 50 meV left. The size correction (after Kumagai and Oba) uses a static permittivity of 15.4 to 17.8 by axis. Of three sites it is on the one that is lowest at a charge of +1, by 0.18 and 0.20 eV in PBEsol. Its other charges were started only there, and on another site its levels may differ. Of the four sites that P has, only three were calculated.", "VASP then ran HSE06 on five of the defect's structures and on the perfect cell, with the atoms held. Those are the states that were stable in r²SCAN or might become so, and the hybrid hasn't tested any other charge. The valence-band top is the perfect cell's highest level, moved by r²SCAN's step from its k-point to the true top, and the gap of 2.2 eV is HSE06's by our DFT code.", "As the Fermi level rises through the gap, the defect's charge goes from +1 to −1, then −2. (+1/−1) lies 1.44 eV above the valence-band top and 0.80 eV below the conduction-band bottom. It takes more than one electron at once, but there the charge 0 lies 0.08 eV higher, so near that a negative U isn't shown. (−1/−2) lies 2.22 eV above the valence-band top and 0.02 eV below the conduction-band bottom.", "Counting from the valence-band top, the study from r²SCAN's energies, in the same gap, has (+1/−1) at 1.51 eV.", "At a charge of +1, it has 2 Si at 1.70 to 1.75 Å, where P had 4 Si at 2.27 to 2.32 Å (of which 2 Si are now 2.88 to 3.09 Å away), and lies 0.6 Å off the site. At a charge of −1, it has 3 Si at 1.73 to 2.37 Å, where P had 4 Si at 2.27 to 2.32 Å (of which 1 Si is now 2.97 Å away), and lies 0.8 Å off the site. At a charge of −2, with one unpaired electron and 46% of the atoms' spin on two Si, it has 3 Si at 1.70 to 2.46 Å, where P had 4 Si at 2.27 to 2.32 Å (of which 1 Si is now 3.03 Å away), and lies 1.0 Å off the site.", "That near the conduction-band bottom, and at so high a charge, (−1/−2) may not lie in the gap at all, given the error of the correction for the cell's size."]}, "run_times": {"this_property": ["Our DFT code, r²SCAN single point (9 atoms, 75 k-points): 9 s on 4 vCPUs (AMD EPYC).", "Our DFT code, HSE06 single point with band energies (9 atoms, 75 k-points, bands at 9 k-points): 2.1 min on 16 vCPUs (AMD EPYC).", "Our DFT code, r²SCAN single point with band energies (9 atoms, 150 k-points, bands at 4 k-points): 15 s on 4 vCPUs (AMD EPYC).", "Our DFT code, r²SCAN DFPT Γ-point phonons, permittivity and Born charges with their ground state (9 atoms, 120 k-points, further k-points of its own for the field's response): 59 s on 16 vCPUs (AMD EPYC).", "pydefect, finite-size charge corrections, 26 runs: 2 to 3 s each on 4 vCPUs (Intel Xeon), summing to 56 s.", "Its runs, timed or not, include those on the perfect crystal, and the semilocal search for the defect's structures."]}}